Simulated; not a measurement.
{"formula": "PTeS3", "space_group": "P2_1/c", "property": "one free layer's structure and bands, and the energy to peel it off the crystal", "method": {"name": "r²SCAN+rVV10, with HSE06 for the gap that is marked so", "program": "dft", "known_error": "In our tests its exfoliation energies lay within the wide scatter of measurements for three crystals and 35% under the one measurement for a fourth, the gaps of 11 monolayers were on average a fifth narrower than tunnelling spectra give on a substrate (which itself narrows them), and the ionisation energies of three dichalcogenides were within 0.15 eV of the usual values on a substrate, so that with the narrow gaps their affinities came out 0.4 to 0.6 eV too large, while wide-gap BN's ionisation energy was 1.5 eV too small. Those tests were all without HSE06."}, "notes": ["X lies along the layer's a, and Y along its b.", "The layer's other figures leave out spin–orbit coupling.", "The shortest contact between the crystal's layers is S–S.", "The layer was relaxed with about 14 Å of vacuum between its images, keeping its symmetry, and wasn't tested for distortions or unstable vibrations. Its cell is converged to about 0.3% by its stress, with any steps made between relaxations in fixed cells.", "The space group and the ground state are the bulk crystal's, as are the sizes of the errors in the later notes, though their warnings about the method hold for the layer too.", "The remaining notes are on the crystal's structure and ground state.", "Without spin–orbit coupling, a narrow gap in r²SCAN+rVV10 of a compound of Sb, Te, Hg or Tl can be too wide as well as too narrow."], "caution": "Some of these results are doubtful; see the notes after them.", "structure": {"free_layer": {"layer_group_in_its_standard_setting": "p2_1/b11", "cell": {"a": 10.147, "b": 9.822, "gamma": 90.0}, "columns": ["element", "x", "y", "height_Å"], "atoms": [["P", 0.5827, 0.4309, -0.298], ["P", 0.9173, 0.9309, -0.298], ["P", 0.0827, 0.0691, 0.298], ["P", 0.4173, 0.5691, 0.298], ["Te", 0.653, 0.1062, -1.061], ["Te", 0.847, 0.6062, -1.061], ["Te", 0.153, 0.3938, 1.061], ["Te", 0.347, 0.8938, 1.061], ["S", 0.617, 0.4458, -2.227], ["S", 0.883, 0.9458, -2.227], ["S", 0.2458, 0.0121, -0.831], ["S", 0.2542, 0.5121, -0.831], ["S", 0.0122, 0.2541, -0.41], ["S", 0.4878, 0.7541, -0.41], ["S", 0.5122, 0.2459, 0.41], ["S", 0.9878, 0.7459, 0.41], ["S", 0.7458, 0.4879, 0.831], ["S", 0.7542, 0.9879, 0.831], ["S", 0.117, 0.0542, 2.227], ["S", 0.383, 0.5542, 2.227]], "relaxed_in": "r²SCAN+rVV10"}, "bulk_crystal": {"cell": {"a": 6.258, "b": 9.948, "c": 10.019, "beta": 121.78}, "sites": [["P", "4e", 0.0583, 0.0852, 0.4537], ["Te", "4e", 0.2136, 0.1394, 0.178], ["S", "4e", 0.0749, 0.512, 0.2726], ["S", "4e", 0.1466, 0.7513, 0.053], ["S", "4e", 0.4213, 0.1214, 0.5919]], "relaxed_in": "r²SCAN+rVV10", "starting_structure": "a calculated one from the Alexandria database"}}, "values": {"exfoliation_energy_meV_per_Å2": 16.2, "exfoliation_energy_meV_per_atom": 81, "layer_band_gap_eV": 1.59, "layer_gap_is_direct": null, "layer_least_direct_gap_eV": 1.64, "layer_least_direct_gap_at": "a point 0.3 of the way from Γ to X", "layer_band_gap_hse06_eV": 2.25, "layer_band_gap_with_spin_orbit_eV": 1.6, "layer_ionisation_energy_eV": 5.48, "layer_electron_affinity_eV": 3.89, "layer_magnetic_order": "none", "layer_thickness_between_outermost_nuclei_Å": 4.45, "layer_strain_when_freed_percent": {"least": -2.0, "greatest": 2.0}, "layer_spacing_in_the_crystal_Å": 5.32, "shortest_contact_between_layers_Å": 3.38}, "ground_state": {"method": "r²SCAN+rVV10", "program": "dft", "energy_above_hull_meV_per_atom": 65, "magnetic_order": "none"}, "notes_on_the_results": {"notes": ["The layer's gap comes out indirect, with its valence top at a point 0.6 of the way from Γ to Y and its conduction bottom at Γ, but by under 0.1 eV, too little for the method to settle.", "In HSE06, by the DFT code, at the same positions and without spin–orbit coupling, the layer's gap is 2.25 eV, direct or nearly so. The crystal's gap in HSE06 is 1.77 eV.", "In the DFT code's r²SCAN+rVV10, the layer's gap is 1.60 eV with spin–orbit coupling and 1.59 eV without.", "The remaining notes are on the crystal's structure and ground state.", "The crystal's relaxation moved far from the starting structure."]}, "run_times": {"this_property": ["r²SCAN+rVV10 single point, 14 runs (20 atoms): from 6 s (45 k-points) to 11 s (9 k-points, cell with vacuum) on 16 vCPUs, summing to 2.0 min.", "r²SCAN+rVV10 single point (20 atoms, 4 k-points, cell with vacuum): 25 s on 4 vCPUs (AMD EPYC).", "r²SCAN+rVV10 relaxation in a fixed cell, 4 runs (20 atoms, 9 k-points, cell with vacuum): from 20 s (7 steps) to 29 s (9 steps) on 16 vCPUs, summing to 94 s.", "r²SCAN+rVV10 single point with band energies, 6 runs (20 atoms, cell with vacuum): from 14 s (9 k-points, bands at 10 k-points) to 49 s (9 k-points, bands at 52 k-points) on 16 vCPUs (AMD EPYC), summing to 3.5 min.", "HSE06 single point with band energies, 2 runs (20 atoms): 24 s (45 k-points, bands at 2 k-points) and 40 s (4 k-points, bands at 4 k-points, cell with vacuum) on 32 vCPUs (AMD EPYC).", "r²SCAN+rVV10+SOC single point with band energies (20 atoms, 4 k-points, bands at 17 k-points, cell with vacuum): 60 s on 16 vCPUs (AMD EPYC).", "Together these used 2.7 vCPU-hours."]}}